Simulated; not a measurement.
{"formula": "Tl2MnBr3Cl", "space_group": "Immm", "property": "Bader charges", "method": {"name": "r²SCAN+U+rVV10 (U = 1.7 eV on Mn), with Bader's analysis of the density", "program": "our DFT code", "known_error": "In our tests on over 100 crystals, our DFT code's and VASP's mean charges of an element differed by 0.01 e in the median, and by about 0.3 e at most, in perchlorates, where our DFT code's match a calculation with all the electrons."}, "notes": ["A Bader charge is not an oxidation state: in a salt it's usually smaller, and in an alloy it also counts how the atoms share the space.", "Our own script averages the atoms' charges, and gives any maximum of the density on a bond between two like atoms of a non-metal or metalloid to those atoms.", "The values leave out spin–orbit coupling.", "The remaining notes are on the crystal's structure and ground state.", "In our tests on five chlorides and bromides, the gap in r²SCAN with a U was up to 1.5 eV too narrow.", "With spin–orbit coupling a gap in r²SCAN+U+rVV10 is usually too narrow, so it needn't be nearer the real one than the gap without.", "r²SCAN+U+rVV10 can choose the wrong magnetic order, or give one to a crystal that really has none."], "values": {"mean_charges_e": {"Tl": 0.74, "Mn": 1.39, "Br": -0.7, "Cl": -0.76}, "mean_basin_volumes_Å3": {"Tl": 32.5, "Mn": 11.3, "Br": 36.4, "Cl": 26.7}}, "structure": {"cell": {"a": 4.932, "b": 5.235, "c": 16.539}, "sites": [["Tl", "4i", 0, 0, 0.3582], ["Mn", "2a", 0, 0, 0], ["Br", "2d", 0.5, 0, 0.5], ["Br", "4i", 0, 0, 0.1633], ["Cl", "2b", 0, 0.5, 0.5]], "relaxed_in": "r²SCAN+U+rVV10 (U = 1.7 eV on Mn)", "starting_structure": "a calculated one from the Alexandria database"}, "ground_state": {"method": "r²SCAN+U+rVV10", "program": "our DFT code", "energy_above_hull_meV_per_atom": 30, "magnetic_order": "antiferromagnetic"}, "run_times": {"this_property": ["Our DFT code, r²SCAN+U+rVV10 single point with Bader charges (14 atoms, 90 k-points, spin-polarised): 46 s on 16 vCPUs (Intel Xeon)."]}}